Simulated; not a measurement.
{"formula": "HfNbRu2", "space_group": "Fm-3m", "property": "plasma frequency and Fermi velocity", "method": {"name": "r²SCAN", "program": "The DFT code and BoltzTraP2 26.3.1", "known_error": "In our tests on 28 metals, its plasma frequencies missed the measured ones by 13% in the median and were mostly too high, most of all in the magnets Fe and FeSn, at 1.7 and 2.6 times the measured."}, "notes": ["BoltzTraP2 interpolated the bands from 256 irreducible k-points. The sums over the Fermi surface are at 300 K, without spin–orbit coupling. The plasma frequency is Drude's, unscreened. All electrons are taken to have one mean free path λ, which isn't calculated. Correlations that make electrons heavier are left out.", "These are the figures of the magnetic order that is given, and can change much with that order."], "caution": "The crystal's structure or ground state is in some doubt; see the notes after the results.", "structure": {"cell": {"a": 6.387}, "sites": [["Hf", "4a", 0, 0, 0], ["Nb", "4b", 0.5, 0.5, 0.5], ["Ru", "8c", 0.25, 0.25, 0.25]], "relaxed_in": "r²SCAN", "starting_structure": "a calculated one from the Materials Project"}, "values": {"plasma_frequency_eV": 4.76, "rms_fermi_velocity_1e5_m_per_s": 4.15, "resistivity_times_mean_free_path_1e-16_ohm_m2": 10.3, "spin_polarisation_of_current_percent": 5}, "ground_state": {"method": "r²SCAN", "program": "dft", "energy_above_hull_meV_per_atom": 62, "magnetic_order": "ferromagnetic", "kind_of_order_is_decided_in_this_method": false}, "notes_on_the_results": {"notes": ["The mean plasma frequency is 3.45 eV for the majority spin and 3.28 eV for the minority spin, which add in squares. In these sums the two spins have 0.58 and 0.24 states per eV and atom, with root-mean-square velocities of 3.56 and 5.31 × 10⁵ m/s. With one relaxation time, the current's spin polarisation is 5%, in favour of the majority spin.", "The remaining notes are on the crystal's structure and ground state.", "The magnetic order is undecided, since the lowest states are too close to rank with confidence. DFT often gives a metal weak moments that the real one lacks, so this one's may not be real."]}, "run_times": {"this_property": ["r²SCAN single point with band energies, 3 runs (4 atoms, 15×15×15 k-mesh, spin-polarised): from 25 s (bands at 47 k-points) to 29 s (bands at 120 k-points) on 4 vCPUs (AMD EPYC), summing to 79 s.", "r²SCAN single point with band energies, 2 runs (4 atoms, 15×15×15 k-mesh, bands at 320 k-points, spin-polarised): 11 to 14 s each on 16 vCPUs (AMD EPYC).", "BoltzTraP2, band interpolation and Boltzmann transport, 3 runs (4 atoms): from 14 s (9 bands, 47 irreducible k-points) to 23 s (10 bands, 256 irreducible k-points) on 4 vCPUs, summing to 54 s.", "Together these used 16 vCPU-minutes."]}}